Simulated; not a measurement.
{"formula": "VCuAu2", "space_group": "P4/mmm", "property": "Bader charges", "method": {"name": "r²SCAN, with Bader's analysis of the density", "program": "our DFT code", "known_error": "In our tests on over 100 crystals, our DFT code's and VASP's mean charges of an element differed by 0.01 e in the median, and by about 0.3 e at most, in perchlorates, where our DFT code's match a calculation with all the electrons."}, "notes": ["A Bader charge is not an oxidation state: in a salt it's usually smaller, and in an alloy it also counts how the atoms share the space.", "Our own script averages the atoms' charges, and gives any maximum of the density on a bond between two like atoms of a non-metal or metalloid to those atoms.", "Electrons between the atoms, as in an electride, count as an atom's unless the density has a maximum there.", "The values leave out spin–orbit coupling.", "The remaining notes are on the crystal's structure and ground state.", "r²SCAN can give a metal moments that are too large, or that the real one lacks, and can choose the wrong order."], "values": {"mean_charges_e": {"V": 1.1, "Cu": 0.29, "Au": -0.7}, "mean_basin_volumes_Å3": {"V": 11.0, "Cu": 11.2, "Au": 19.4}}, "structure": {"cell": {"a": 2.868, "c": 7.417}, "sites": [["V", "1a", 0, 0, 0], ["Cu", "1b", 0, 0, 0.5], ["Au", "2h", 0.5, 0.5, 0.2604]], "relaxed_in": "r²SCAN", "starting_structure": "a calculated one from the Alexandria database"}, "ground_state": {"method": "r²SCAN", "program": "our DFT code", "energy_above_hull_meV_per_atom": 13, "magnetic_order": "antiferromagnetic"}, "run_times": {"this_property": ["Our DFT code, r²SCAN single point with Bader charges (8 atoms, 720 k-points, spin-polarised): 60 s on 4 vCPUs (Intel Xeon)."]}}